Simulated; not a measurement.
{"material": "amorphous B₀.₆Sm₀.₄O₁.₅ on monolayer WSe₂", "family": "amorphous insulators on monolayer channels", "design": {"channel": "WSe2", "host": "B", "guest": "Sm", "share": 0.4, "nitrogen": 0}, "what": "one cell of amorphous B₀.₆Sm₀.₄O₁.₅", "formula": "Sm18B28O69", "method": "Quenched from the melt with the learned potential PET-MAD, which also gave the vibrations, and relaxed with its cell in r²SCAN (our DFT code). The gap with vibrations is from one snapshot, so its difference from the gap at rest is noisy. A gap is at Γ. It passes over one filled level for every 20 anions, and up to as many empty ones that are spread over fewer than ten atoms. The optical permittivity is from r²SCAN in VASP.", "check_against_measurements": {"summary": "This method failed its check, against 20 barriers for holes by photoemission on MoS₂ and WS₂ of one or more layers. A change of insulator was 1.31 eV off (root mean square), where 0.5 was allowed and predicting no change gives 1.28. The values were 1.0 eV off, and the worst, one each of TiO₂ and ZnO, 2.5 eV. Three changes of channel on silica were 0.95 eV off, against 0.57. Six conduction edges by internal photoemission were from 0.4 eV too low to 1.4 eV too high. These figures are from before hydrogen was tethered to the anions in the melt. The channel's gap, which the barrier for electrons subtracts, is unchecked, as are the density, the permittivity and the bonds.", "properties": {}}, "known_limit": "Where our DFT code holds a lanthanide's 4f shell in the core, it uses pslibrary's PAW files with an added f projector. That projector was set by agreement with VASP, so a repeat in VASP isn't wholly independent.", "caveats": ["The learned potential treated Sm as Y. DFT has Sm with its 4f shell in the core, so the edges leave out any 4f levels.", "By our own rule, a cell is partly crystallised if its cations' strongest Bragg peak is over half a perfect crystal's. Glassy ones have 0.15 to 0.4 of it, and some lie between.", "The hybrid's gaps of these glasses can miss those of real films by about 2 eV either way. Silica's is 9.9 eV against a measured 8.9 (Afanas'ev and Stesmans, 2000)."], "quench_ps": 14.7, "partly_crystallised": false, "density_g_cm3": 4.425, "optical_permittivity_zz": 2.847, "gap_ev": {"r2scan": 5.075, "hse06": 5.636, "dielectric_dependent_pbe0": 7.327, "dielectric_dependent_pbe0_with_vibrations": 7.47}, "cations": {"B": {"anions_around": 3.0, "median_bond_angstrom": 1.375}, "Sm": {"anions_around": 7.389, "median_bond_angstrom": 2.412}}, "largest_force_left_ev_angstrom": 0.037, "structure_from_learned_potential": {"lattice_angstrom": [[11.505, 0.0, 0.0], [0.0, 11.505, 0.0], [0.0, 0.0, 11.505]], "sites_fractional": [["O", 0.2494, 0.0844, 0.9184], ["Sm", 0.6563, 0.8362, 0.0938], ["Sm", 0.1576, 0.5245, 0.4632], ["O", 0.4929, 0.0956, 0.1998], ["O", 0.0144, 0.6476, 0.5113], ["O", 0.7145, 0.3345, 0.3105], ["O", 0.5323, 0.5593, 0.9265], ["B", 0.2979, 0.5818, 0.2835], ["O", 0.361, 0.8394, 0.6137], ["O", 0.5043, 0.6532, 0.3729], ["O", 0.809, 0.9323, 0.5589], ["O", 0.1782, 0.07, 0.6125], ["O", 0.5933, 0.8758, 0.2788], ["O", 0.8135, 0.7714, 0.1887], ["O", 0.6284, 0.1492, 0.6241], ["Sm", 0.2317, 0.2987, 0.2548], ["Sm", 0.0545, 0.8816, 0.0108], ["O", 0.4999, 0.6671, 0.7513], ["O", 0.1941, 0.7516, 0.0576], ["Sm", 0.6948, 0.1492, 0.2492], ["B", 0.613, 0.2076, 0.5193], ["B", 0.4925, 0.6538, 0.2539], ["Sm", 0.3686, 0.0172, 0.054], ["Sm", 0.2323, 0.8091, 0.2264], ["B", 0.8758, 0.4781, 0.9755], ["O", 0.5622, 0.9655, 0.9476], ["B", 0.1346, 0.1012, 0.8815], ["B", 0.2629, 0.7761, 0.6262], ["B", 0.4402, 0.4826, 0.9454], ["O", 0.9251, 0.2476, 0.3836], ["O", 0.6075, 0.3266, 0.5218], ["O", 0.9241, 0.7982, 0.7261], ["O", 0.3766, 0.6398, 0.2125], ["O", 0.3594, 0.2135, 0.1048], ["O", 0.5931, 0.1529, 0.4192], ["B", 0.1658, 0.4591, 0.7402], ["O", 0.6327, 0.1559, 0.894], ["O", 0.5042, 0.4925, 0.5522], ["O", 0.083, 0.3842, 0.3518], ["Sm", 0.4071, 0.085, 0.3931], ["O", 0.0985, 0.1692, 0.1709], ["B", 0.8385, 0.0647, 0.0837], ["O", 0.4695, 0.3669, 0.9391], ["O", 0.0929, 0.2122, 0.8944], ["B", 0.9767, 0.1811, 0.4654], ["O", 0.0762, 0.2209, 0.5134], ["O", 0.1344, 0.5329, 0.8276], ["O", 0.2555, 0.6637, 0.5848], ["Sm", 0.5263, 0.3988, 0.3543], ["B", 0.7263, 0.8525, 0.5984], ["B", 0.4776, 0.8803, 0.2541], ["B", 0.9178, 0.7856, 0.2455], ["O", 0.0188, 0.8227, 0.201], ["O", 0.3887, 0.8958, 0.3324], ["O", 0.7886, 0.0222, 0.3656], ["Sm", 0.3216, 0.9987, 0.733], ["O", 0.3505, 0.2043, 0.7639], ["B", 0.1699, 0.1799, 0.5721], ["B", 0.7695, 0.4334, 0.337], ["O", 0.8264, 0.582, 0.9352], ["O", 0.2269, 0.0975, 0.3095], ["Sm", 0.0631, 0.6636, 0.7024], ["Sm", 0.0216, 0.9522, 0.6427], ["O", 0.843, 0.1799, 0.1225], ["O", 0.2536, 0.2646, 0.5884], ["B", 0.5348, 0.0828, 0.6522], ["B", 0.9915, 0.7508, 0.454], ["O", 0.998, 0.7031, 0.9343], ["O", 0.3187, 0.4781, 0.3341], ["O", 0.1931, 0.6355, 0.3035], ["O", 0.1083, 0.4721, 0.6391], ["O", 0.329, 0.5103, 0.966], ["Sm", 0.6463, 0.3433, 0.8798], ["O", 0.1723, 0.3765, 0.0834], ["B", 0.8823, 0.6861, 0.9276], ["O", 0.2568, 0.3823, 0.7587], ["Sm", 0.9924, 0.2761, 0.046], ["O", 0.6577, 0.7845, 0.5325], ["O", 0.5498, 0.7651, 0.925], ["Sm", 0.4791, 0.6836, 0.5692], ["O", 0.7058, 0.527, 0.3704], ["O", 0.7373, 0.0072, 0.1125], ["O", 0.9286, 0.0812, 0.5108], ["Sm", 0.285, 0.3013, 0.9467], ["O", 0.4428, 0.8648, 0.1385], ["B", 0.524, 0.6606, 0.8624], ["O", 0.3879, 0.2661, 0.3575], ["O", 0.8908, 0.4436, 0.3299], ["B", 0.9677, 0.3583, 0.354], ["O", 0.5312, 0.0288, 0.7607], ["B", 0.2931, 0.2803, 0.7002], ["O", 0.9283, 0.0163, 0.0263], ["O", 0.1723, 0.8229, 0.6929], ["O", 0.0405, 0.8511, 0.4856], ["O", 0.8232, 0.3757, 0.949], ["O", 0.0816, 0.0059, 0.8322], ["B", 0.4664, 0.2094, 0.1646], ["B", 0.8185, 0.8093, 0.7805], ["B", 0.8332, 0.0108, 0.4673], ["B", 0.5749, 0.4144, 0.6056], ["O", 0.7227, 0.8433, 0.72], ["B", 0.5838, 0.0577, 0.8669], ["O", 0.9748, 0.4766, 0.0385], ["O", 0.3819, 0.8907, 0.8864], ["Sm", 0.7002, 0.7152, 0.3472], ["O", 0.4409, 0.0636, 0.5852], ["O", 0.9082, 0.746, 0.3634], ["O", 0.192, 0.9836, 0.1388], ["Sm", 0.151, 0.5693, 0.0171], ["B", 0.4923, 0.868, 0.9087], ["O", 0.5428, 0.2952, 0.1782], ["O", 0.5859, 0.6651, 0.1851], ["B", 0.1658, 0.0808, 0.2089], ["O", 0.8079, 0.7802, 0.8974], ["O", 0.6177, 0.4088, 0.7122]]}, "structure_after_r2scan": {"lattice_angstrom": [[11.829, -0.642, -0.193], [-0.642, 11.45, -0.451], [-0.193, -0.451, 11.452]], "sites_fractional": [["O", 0.2557, 0.0821, 0.9077], ["Sm", 0.6403, 0.7924, 0.0708], ["Sm", 0.1063, 0.5387, 0.4524], ["O", 0.4922, 0.09, 0.194], ["O", 0.9942, 0.6861, 0.5255], ["O", 0.7505, 0.351, 0.3006], ["O", 0.5349, 0.618, 0.9298], ["B", 0.2784, 0.5884, 0.2927], ["O", 0.352, 0.8441, 0.5853], ["O", 0.5081, 0.5991, 0.3636], ["O", 0.8096, 0.9042, 0.5647], ["O", 0.1741, 0.0718, 0.6054], ["O", 0.5609, 0.8425, 0.2774], ["O", 0.7908, 0.753, 0.185], ["O", 0.6432, 0.169, 0.6245], ["Sm", 0.2442, 0.3119, 0.2723], ["Sm", 0.036, 0.8777, 0.988], ["O", 0.4491, 0.6595, 0.7461], ["O", 0.1979, 0.7864, 0.0617], ["Sm", 0.7009, 0.1443, 0.2455], ["B", 0.6403, 0.232, 0.5264], ["B", 0.4812, 0.6138, 0.2474], ["Sm", 0.3433, 0.9812, 0.0562], ["Sm", 0.1747, 0.8451, 0.2605], ["B", 0.8973, 0.4659, 0.0117], ["O", 0.5431, 0.0061, 0.9427], ["B", 0.1437, 0.1005, 0.8818], ["B", 0.2553, 0.7813, 0.6125], ["B", 0.4552, 0.5212, 0.9538], ["O", 0.909, 0.2288, 0.3969], ["O", 0.6639, 0.3522, 0.5395], ["O", 0.9326, 0.8014, 0.7528], ["O", 0.365, 0.6146, 0.2164], ["O", 0.3689, 0.21, 0.1093], ["O", 0.6065, 0.1829, 0.4188], ["B", 0.1622, 0.4597, 0.7389], ["O", 0.6287, 0.1954, 0.8967], ["O", 0.5418, 0.4943, 0.5659], ["O", 0.0635, 0.3652, 0.3324], ["Sm", 0.4141, 0.0888, 0.3811], ["O", 0.1008, 0.1749, 0.194], ["B", 0.8293, 0.0402, 0.0812], ["O", 0.4933, 0.414, 0.9611], ["O", 0.1113, 0.209, 0.9128], ["B", 0.9714, 0.1599, 0.4593], ["O", 0.0827, 0.1959, 0.4813], ["O", 0.1429, 0.5341, 0.8335], ["O", 0.2346, 0.6627, 0.5818], ["Sm", 0.5693, 0.398, 0.3608], ["B", 0.7194, 0.8289, 0.6083], ["B", 0.4646, 0.859, 0.218], ["B", 0.8978, 0.7712, 0.2317], ["O", 0.9911, 0.8088, 0.1767], ["O", 0.3686, 0.8983, 0.2691], ["O", 0.7559, 0.9902, 0.3824], ["Sm", 0.3258, 0.0115, 0.7204], ["O", 0.3506, 0.2263, 0.7551], ["B", 0.1706, 0.173, 0.5543], ["B", 0.7986, 0.4476, 0.3656], ["O", 0.8292, 0.5549, 0.9782], ["O", 0.2235, 0.0771, 0.3118], ["Sm", 0.0651, 0.6615, 0.722], ["Sm", 0.0207, 0.9393, 0.6347], ["O", 0.8557, 0.1556, 0.13], ["O", 0.2531, 0.2668, 0.5757], ["B", 0.5451, 0.1019, 0.6462], ["B", 0.9893, 0.7619, 0.4385], ["O", 0.992, 0.6751, 0.9204], ["O", 0.282, 0.5064, 0.3723], ["O", 0.1816, 0.6439, 0.2827], ["O", 0.1012, 0.4703, 0.6369], ["O", 0.3444, 0.5301, 0.9638], ["Sm", 0.6687, 0.3858, 0.9065], ["O", 0.1997, 0.3869, 0.1005], ["B", 0.879, 0.6544, 0.9331], ["O", 0.2434, 0.3835, 0.7554], ["Sm", 0.0084, 0.2749, 0.0624], ["O", 0.6297, 0.7793, 0.5418], ["O", 0.5558, 0.8085, 0.8765], ["Sm", 0.4491, 0.6581, 0.5568], ["O", 0.7416, 0.5417, 0.3887], ["O", 0.7265, 0.9835, 0.1112], ["O", 0.9215, 0.0624, 0.5092], ["Sm", 0.307, 0.3106, 0.9552], ["O", 0.4618, 0.8435, 0.0972], ["B", 0.5078, 0.6905, 0.8436], ["O", 0.4051, 0.2767, 0.359], ["O", 0.9105, 0.4414, 0.412], ["B", 0.9604, 0.3404, 0.3742], ["O", 0.5363, 0.0495, 0.7516], ["B", 0.2882, 0.2905, 0.6931], ["O", 0.9017, 0.9888, 0.0101], ["O", 0.1757, 0.8335, 0.683], ["O", 0.0662, 0.8586, 0.4387], ["O", 0.8476, 0.3555, 0.9815], ["O", 0.0739, 0.0077, 0.8265], ["B", 0.4758, 0.2025, 0.1601], ["B", 0.8247, 0.7829, 0.7886], ["B", 0.8178, 0.9873, 0.4761], ["B", 0.6193, 0.438, 0.6222], ["O", 0.7325, 0.8039, 0.7234], ["B", 0.5768, 0.0909, 0.8668], ["O", 0.9997, 0.4859, 0.067], ["O", 0.3772, 0.8916, 0.8658], ["Sm", 0.6865, 0.7211, 0.3506], ["O", 0.4512, 0.0823, 0.576], ["O", 0.9027, 0.7404, 0.351], ["O", 0.159, 0.9922, 0.1264], ["Sm", 0.1813, 0.5862, 0.0367], ["B", 0.4888, 0.8987, 0.8887], ["O", 0.5648, 0.286, 0.1765], ["O", 0.5682, 0.6269, 0.1757], ["B", 0.1569, 0.0829, 0.2118], ["O", 0.8032, 0.7313, 0.8948], ["O", 0.6594, 0.4491, 0.7326]]}, "run_times": ["r²SCAN and HSE06 on the channel in our DFT code, 2 runs (3 to 12 atoms): 24 to 45 s each on 16 vCPUs (AMD EPYC, Intel Xeon).", "melt, quench and vibrations of the glass with PET-MAD, 6 runs (115 atoms): 2,542 to 2,805 s each on 4 vCPUs (AMD EPYC).", "r²SCAN relaxation of the glass in our DFT code, 6 runs (115 atoms): 253 to 701 s each on 16 vCPUs (AMD EPYC, Intel Xeon).", "levels of the glass in our DFT code, once with HSE06 and twice with dielectric-dependent PBE0, 6 runs (115 atoms): 222 to 507 s each on 16 vCPUs (AMD EPYC, Intel Xeon).", "melt and quench of the film with PET-MAD, 16 runs (147 atoms): 1,626 to 2,981 s each on 4 vCPUs (AMD EPYC).", "relaxation of the sheet on the film with PET-MAD and D3, 16 runs (183 atoms): 457 to 768 s each on 4 vCPUs (AMD EPYC).", "r²SCAN+rVV10 relaxation of the stack in our DFT code, 16 runs (183 atoms): 88 to 187 s each on 16 vCPUs (AMD EPYC, Intel Xeon)."]}